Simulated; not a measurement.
{"material": "amorphous SiO₂/largely crystalline HfO₂ with an oxide layer of 75% Ag and 25% Ti", "family": "dipole layers between amorphous silica and largely crystalline hafnia", "design": {"dopant": "Ag", "codopant": "Ti", "share": 25}, "added_cations_1e14_per_cm2": {"Ag": 5.44, "Ti": 1.81}, "method": "Learned potentials made this structure. NEP89 quenched the two films, and PET-MAD relaxed them, and then, with every mass set to 25 u, melted the middle of the stack at 5000 K, held it at 3200 K for 4.5 ps, cooled it to 1400 K in 9 ps and then to 100 K, and relaxed it. r²SCAN at 500 eV (PAW, Γ point, dipole correction) then relaxed it for up to 12 steps, towards 0.12 eV/Å. Atoms tagged 0 stayed where the potentials put them, and those tagged 2 moved as one body. The undoped stacks' and crystalline oxides' values were calculated beforehand in the DFT code, with the same PAW files. A threshold shift is the vacuum step of a blank, which is the same stack with a layer of HfO₂, less this stack's.", "check_against_measurements": "This method missed its check: for six elements, differences between mean shifts were 0.32 V off, where 0.25 was allowed and predicting no change gives 0.44. That supports a large change's direction, and not its size. The other quantities are unchecked. No measured shift was compared for Ag. Measured with Ti alone, in other stacks: about +0.25 V for 1 nm of its oxide (Maeng et al., Applied Physics Letters 96, 082905, 2010).", "limits": "There is no silicon channel, gate metal or fixed charge, and the layer was put at the interface by hand. The potentials have no explicit long-range electrostatics. PET-MAD's energies favour large dipoles more than r²SCAN's do, so it probably exaggerates differences between layers. The slab's free faces can set its gap. The melt's height is fixed by an assumed volume for each oxide, which the added thickness mostly repeats.", "note": "This is one small glass. Its step scatters from glass to glass by 0.6 to 1.2 V, depending on the layer, so only the mean of many is a prediction. A state's shares are as the DFT code divides it among the atoms, and another division would give other shares.", "zero_of_the_shifts": "The blank only adds HfO₂ to HfO₂, which should shift nothing, yet its vacuum step lies 0.26 ± 0.05 V from that of the stack with no layer, for an unknown cause. So the zero of these shifts is unsure by about that much, and those from the blank were mostly more negative than the measured ones.", "threshold_shift_of_all_cells_V": {"mean": -0.882, "standard_error": 0.079, "cells": 122, "mean_from_the_stack_with_no_layer": -0.603}, "r2SCAN": {"vacuum_step_hafnia_less_silica_eV": -0.139, "slab_gap_eV": 2.856, "highest_filled_state_shares": {"Si": 0.0, "O": 0.48, "Hf": 0.03, "Ag": 0.48, "Ti": 0.01}, "lowest_empty_state_shares": {"Si": 0.04, "O": 0.33, "Hf": 0.02, "Ag": 0.32, "Ti": 0.28}, "threshold_shift_V": -0.822, "largest_force_left_eV_per_angstrom": 0.74, "dopants": {"Ag": {"effective_coordination_number": 3.68, "oxygen_bond_angstrom": 2.383, "share_of_its_oxygens_on_Si": 0.58, "share_of_its_oxygens_on_Hf": 0.54}, "Ti": {"effective_coordination_number": 4.35, "oxygen_bond_angstrom": 1.896, "share_of_its_oxygens_on_Si": 0.33, "share_of_its_oxygens_on_Hf": 0.67}}, "Si_O_Si_bridges": 41, "oxygens_on_one_Si": 13, "O_O_bonds": 0}, "structure_from_the_learned_potentials": {"cell_angstrom": [10.5, 10.5, 29.0], "elements": "Si O Si O O Si Si O Si O O O O Si O Si O O O O Si O Si O O Si Si Si O O O O Si O O Si O O O Si O O O Si O Si O O O O O O O Si Si O O O O O O O Si Si Si O Si O O Si O O Hf Hf Hf Hf Hf O O O Hf Hf O Hf Hf O O O O O O Hf O O O O O O Hf Hf O Hf O O O O O O Hf O O O Hf O Hf O Hf Hf O O O O O Hf O Hf O O O O O Hf Hf O Hf Hf O O O O O O O O Ag O Ag Ag O O O Ag O O O Ti Ag Ti Ag", "tags": "111100101001000000000101111000010101001010100010101100110001111111110011222122222111221121121212111112121112121222121121221212121221122121112122111111111111111", "positions_angstrom": [[6.835, 4.74, 9.306], [5.867, 1.507, 11.948], [9.878, 2.777, 13.027], [3.118, 0.768, 12.229], [0.617, 8.298, 5.945], [5.634, 7.336, 8.626], [9.064, 5.296, 11.451], [6.863, 6.361, 9.075], [7.405, 0.899, 12.072], [8.092, 10.269, 8.022], [0.619, 5.64, 6.081], [4.924, 7.636, 10.021], [3.835, 1.949, 5.455], [0.667, 4.243, 6.911], [4.625, 6.351, 7.8], [8.202, 0.136, 6.427], [4.425, 3.103, 7.696], [7.179, 9.641, 5.615], [0.771, 4.534, 8.51], [8.822, 2.155, 8.656], [4.677, 1.736, 8.535], [5.466, 4.157, 9.811], [8.435, 2.931, 7.289], [2.798, 8.992, 9.354], [1.617, 9.876, 17.909], [1.984, 6.955, 12.12], [4.451, 0.957, 11.309], [1.352, 7.004, 6.541], [7.817, 1.752, 6.304], [5.42, 7.312, 5.454], [9.778, 3.491, 6.589], [0.309, 8.418, 10.291], [3.579, 0.453, 6.098], [8.772, 6.328, 12.641], [2.006, 3.444, 6.478], [3.86, 8.695, 10.551], [9.753, 10.49, 5.947], [1.272, 7.04, 8.175], [3.064, 8.157, 11.84], [5.799, 8.831, 6.02], [4.793, 9.95, 10.878], [2.869, 7.014, 5.992], [0.628, 1.795, 12.586], [7.788, 0.97, 9.07], [6.238, 1.427, 8.859], [0.658, 9.84, 6.443], [7.798, 4.571, 10.682], [2.009, 0.063, 5.888], [9.838, 5.934, 10.131], [0.725, 9.852, 8.052], [8.03, 0.596, 10.6], [2.724, 5.97, 13.189], [3.978, 0.544, 7.676], [3.627, 3.347, 6.301], [2.173, 1.818, 13.078], [8.421, 1.96, 12.819], [5.976, 8.555, 7.613], [4.214, 4.76, 5.702], [7.401, 4.099, 7.812], [0.718, 7.59, 12.847], [7.343, 9.878, 12.65], [3.965, 1.786, 10.004], [2.444, 5.87, 14.818], [0.781, 5.868, 9.464], [7.182, 9.596, 14.296], [3.012, 3.198, 13.051], [1.229, 8.772, 9.123], [2.348, 1.409, 14.639], [4.566, 9.791, 5.537], [4.319, 6.324, 6.197], [9.933, 4.026, 12.0], [1.868, 6.08, 10.668], [6.861, 4.388, 22.015], [9.448, 2.635, 23.113], [4.198, 9.638, 23.106], [7.923, 0.414, 18.158], [9.45, 9.635, 23.111], [8.301, 0.889, 23.539], [5.452, 6.136, 21.53], [2.73, 6.137, 21.726], [1.614, 4.388, 22.017], [0.437, 6.019, 19.323], [5.534, 3.198, 14.481], [0.541, 2.591, 19.16], [9.447, 6.134, 23.113], [5.492, 4.391, 23.49], [6.252, 6.63, 17.393], [6.503, 2.031, 17.679], [0.241, 7.89, 23.479], [9.042, 6.29, 19.032], [1.232, 6.481, 17.608], [1.614, 7.889, 22.009], [1.147, 7.925, 19.867], [8.3, 4.388, 23.541], [8.6, 1.211, 16.506], [0.241, 4.384, 23.487], [7.936, 4.008, 15.884], [6.815, 0.969, 19.9], [10.018, 7.529, 14.516], [0.312, 9.824, 19.43], [9.586, 1.105, 19.134], [6.863, 7.883, 22.011], [3.08, 4.537, 15.469], [2.727, 2.64, 21.729], [6.744, 9.272, 17.397], [3.973, 7.516, 18.307], [1.423, 4.326, 19.914], [0.203, 2.63, 21.531], [5.511, 2.39, 19.372], [7.982, 6.134, 21.719], [6.783, 7.637, 19.779], [5.448, 2.646, 21.53], [6.864, 0.888, 22.011], [2.727, 9.639, 21.718], [8.084, 7.492, 17.869], [5.49, 0.89, 23.478], [6.973, 2.309, 15.77], [2.141, 8.112, 17.06], [8.301, 7.881, 23.539], [10.21, 4.019, 17.914], [7.977, 2.64, 21.725], [3.051, 7.892, 23.536], [8.637, 8.971, 14.64], [4.198, 2.64, 23.116], [1.466, 0.907, 19.99], [1.612, 0.888, 22.012], [0.798, 5.805, 14.983], [3.051, 0.886, 23.537], [0.845, 8.57, 15.551], [0.2, 9.639, 21.526], [5.492, 7.888, 23.482], [5.243, 8.284, 16.512], [9.762, 4.624, 16.087], [3.05, 4.391, 23.546], [4.199, 6.139, 23.115], [5.397, 6.381, 19.258], [5.45, 9.634, 21.523], [4.139, 1.986, 16.422], [3.76, 9.646, 16.615], [5.804, 4.399, 19.492], [0.207, 6.133, 21.532], [9.147, 9.169, 18.404], [0.241, 0.883, 23.485], [7.974, 9.635, 21.729], [4.26, 9.376, 19.624], [6.017, 8.537, 14.705], [6.396, 4.044, 12.568], [0.215, 1.064, 15.831], [3.977, 1.192, 18.983], [3.238, 7.141, 15.541], [10.107, 3.243, 14.545], [2.567, 9.52, 14.205], [6.74, 0.568, 14.765], [1.651, 2.035, 17.588], [9.062, 6.619, 16.183], [3.066, 0.885, 17.443], [8.955, 8.472, 11.534], [3.789, 2.972, 14.913], [3.947, 4.296, 11.299]]}, "structure_after_r2SCAN": {"cell_angstrom": [10.5, 10.5, 29.0], "elements": "Si O Si O O Si Si O Si O O O O Si O Si O O O O Si O Si O O Si Si Si O O O O Si O O Si O O O Si O O O Si O Si O O O O O O O Si Si O O O O O O O Si Si Si O Si O O Si O O Hf Hf Hf Hf Hf O O O Hf Hf O Hf Hf O O O O O O Hf O O O O O O Hf Hf O Hf O O O O O O Hf O O O Hf O Hf O Hf Hf O O O O O Hf O Hf O O O O O Hf Hf O Hf Hf O O O O O O O O Ag O Ag Ag O O O Ag O O O Ti Ag Ti Ag", "tags": "111100101001000000000101111000010101001010100010101100110001111111110011222122222111221121121212111112121112121222121121221212121221122121112122111111111111111", "positions_angstrom": [[6.764, 4.718, 9.299], [5.864, 1.348, 11.886], [9.894, 2.305, 13.004], [3.115, 0.545, 12.108], [0.617, 8.298, 5.945], [5.634, 7.336, 8.626], [9.03, 4.878, 11.443], [6.863, 6.361, 9.075], [7.323, 0.58, 12.078], [8.092, 10.269, 8.022], [0.619, 5.64, 6.081], [4.846, 7.564, 9.986], [3.835, 1.949, 5.455], [0.667, 4.243, 6.911], [4.625, 6.351, 7.8], [8.202, 0.136, 6.427], [4.425, 3.103, 7.696], [7.179, 9.641, 5.615], [0.771, 4.534, 8.51], [8.822, 2.155, 8.656], [4.677, 1.736, 8.535], [5.347, 4.228, 9.763], [8.435, 2.931, 7.289], [2.64, 8.961, 9.482], [1.171, 9.394, 17.427], [1.993, 6.803, 12.034], [4.443, 0.849, 11.241], [1.352, 7.004, 6.541], [7.817, 1.752, 6.304], [5.42, 7.312, 5.454], [9.778, 3.491, 6.589], [0.12, 7.984, 10.024], [3.579, 0.453, 6.098], [8.783, 5.914, 12.648], [2.006, 3.444, 6.478], [3.808, 8.616, 10.567], [9.753, 10.49, 5.947], [1.272, 7.04, 8.175], [3.096, 8.015, 11.884], [5.799, 8.831, 6.02], [4.786, 9.871, 10.715], [2.869, 7.014, 5.992], [0.63, 1.316, 12.521], [7.788, 0.97, 9.07], [6.238, 1.427, 8.859], [0.658, 9.84, 6.443], [7.676, 4.379, 10.668], [2.009, 0.063, 5.888], [9.813, 5.6, 10.216], [0.725, 9.852, 8.052], [8.048, 0.604, 10.599], [2.682, 5.689, 13.005], [3.978, 0.544, 7.676], [3.627, 3.347, 6.301], [2.181, 1.523, 13.026], [8.396, 1.509, 12.99], [5.976, 8.555, 7.613], [4.214, 4.76, 5.702], [7.401, 4.099, 7.812], [0.668, 7.417, 12.646], [7.202, 9.418, 12.225], [3.961, 1.763, 9.994], [2.214, 5.483, 14.573], [0.709, 5.885, 9.484], [6.879, 9.111, 13.868], [2.881, 2.959, 13.033], [1.14, 8.658, 9.054], [2.502, 1.041, 14.567], [4.566, 9.791, 5.537], [4.319, 6.324, 6.197], [9.783, 3.533, 11.952], [1.908, 6.016, 10.566], [6.498, 3.819, 21.444], [9.085, 2.065, 22.543], [3.834, 9.068, 22.536], [7.536, -0.135, 17.65], [9.087, 9.065, 22.54], [7.938, 0.319, 22.968], [5.088, 5.566, 20.96], [2.367, 5.568, 21.156], [1.251, 3.818, 21.447], [-0.024, 5.372, 18.795], [5.312, 2.738, 14.492], [0.08, 2.046, 18.726], [9.084, 5.564, 22.542], [5.129, 3.821, 22.919], [5.825, 6.156, 16.841], [6.381, 1.57, 17.077], [-0.122, 7.32, 22.909], [8.614, 5.801, 18.539], [0.766, 5.726, 17.018], [1.251, 7.319, 21.439], [0.816, 7.34, 19.097], [7.937, 3.818, 22.971], [8.452, 0.581, 16.033], [-0.122, 3.814, 22.917], [7.938, 3.62, 15.206], [6.363, 0.442, 19.299], [9.74, 7.089, 14.189], [-0.148, 9.308, 18.914], [9.148, 0.526, 18.725], [6.5, 7.313, 21.441], [2.854, 4.24, 15.37], [2.364, 2.07, 21.159], [6.379, 8.78, 16.863], [3.533, 6.888, 17.936], [1.078, 3.754, 19.388], [-0.16, 2.06, 20.961], [5.076, 1.832, 18.623], [7.619, 5.564, 21.149], [6.402, 7.087, 19.237], [5.085, 2.076, 20.96], [6.501, 0.318, 21.441], [2.364, 9.069, 21.148], [7.677, 6.983, 17.339], [5.127, 0.32, 22.908], [7.099, 1.853, 15.234], [1.744, 7.482, 16.988], [7.938, 7.311, 22.968], [9.714, 3.551, 17.64], [7.613, 2.07, 21.154], [2.688, 7.322, 22.966], [8.285, 8.476, 14.323], [3.835, 2.07, 22.546], [1.066, 0.353, 19.447], [1.248, 0.318, 21.442], [0.578, 5.378, 14.506], [2.688, 0.317, 22.967], [0.523, 8.045, 15.372], [-0.164, 9.069, 20.955], [5.128, 7.319, 22.912], [4.808, 7.821, 16.023], [9.717, 4.241, 15.77], [2.687, 3.822, 22.976], [3.836, 5.569, 22.545], [5.042, 5.782, 18.732], [5.087, 9.064, 20.953], [3.807, 1.964, 16.812], [3.442, 9.252, 16.393], [5.438, 3.819, 18.939], [-0.157, 5.564, 20.962], [8.752, 8.626, 17.882], [-0.122, 0.313, 22.915], [7.61, 9.066, 21.159], [3.946, 8.764, 19.097], [5.608, 8.161, 14.232], [6.252, 3.844, 12.655], [-0.014, -0.059, 15.461], [3.556, 0.48, 18.825], [2.906, 6.789, 15.322], [10.308, 2.733, 14.483], [2.095, 9.202, 14.18], [6.518, 0.165, 14.156], [1.156, 1.507, 17.156], [8.776, 6.141, 15.761], [2.634, 0.408, 17.266], [8.812, 8.201, 11.22], [3.612, 2.609, 15.048], [3.896, 4.111, 11.335]]}, "run_times": ["melt and quench of 2 cells with the learned potential PET-MAD, 64 runs (159 atoms): 2,038 to 5,096 s each on 4 vCPUs (AMD EPYC, Intel Xeon).", "r²SCAN relaxation, 122 runs (159 atoms): 91 to 1,051 s each on 16 vCPUs (AMD EPYC, Intel Xeon).", "HSE06 single point, 4 runs (159 atoms): 439 to 852 s each on 16 vCPUs (AMD EPYC, Intel Xeon)."]}